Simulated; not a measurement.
{"formula": "Na2Pb3CeSe6", "space_group": "C2/m", "property": "refractive index and optical absorption", "method": {"name": "r²SCAN+rVV10 by independent particles, moved to HSE06's gap, without excitons, local fields, phonons or spin–orbit coupling", "program": "dft", "known_error": "In our tests on 54 crystals with direct gaps over 1.2 eV, it missed the refractive index measured below the gap by 3% on average, while Abbe numbers were about a quarter too high, and absorption near the edge was often only half the measured."}, "notes": ["The onsets share the error of HSE06's gap. In our three tests on gaps that end in an empty f level, HSE06 without spin–orbit coupling lay 0 to 1.1 eV above the measured optical gap.", "Coordinates of k are in the reciprocal axes of the conventional cell.", "The remaining notes are on the crystal's structure and ground state.", "r²SCAN leaves the 4f electron of trivalent Ce at the Fermi level, which can make an insulator a metal. A partly filled 4f shell has several states in r²SCAN, and a calculation can end in one that is up to 0.1 eV per atom above the lowest."], "caution": "Some of these results are doubtful; see the notes after them.", "values": {"refractive_index_at_long_wavelengths": 2.94, "electronic_permittivity": 8.66, "refractive_index_at_589_nm": 3.65, "refractive_index_at_589_nm_by_polarisation": {"at 20° from a": 3.35, "along b": 3.58, "at 39° from c": 4.0}, "birefringence_at_long_wavelengths": 0.167, "birefringence_at_589_nm": 0.658, "abbe_number": null, "onset_of_direct_absorption_at_1_per_μm_eV": 1.81, "onset_above_band_gap_eV": 0.47, "onset_of_direct_absorption_at_10_per_μm_eV": 2.07, "direct_absorption_at_589_nm_per_μm": 13, "efficiency_of_an_ideal_solar_cell_0.5_μm_thick_by_direct_absorption_percent": 19.0}, "structure": {"cell": {"a": 7.359, "b": 12.691, "c": 7.447, "beta": 108.88}, "sites": [["Na", "4g", 0, 0.1667, 0], ["Pb", "2c", 0, 0, 0.5], ["Pb", "4h", 0, 0.3335, 0.5], ["Ce", "2b", 0, 0.5, 0], ["Se", "4i", 0.2636, 0, 0.2456], ["Se", "8j", 0.2372, 0.3417, 0.2334]], "relaxed_in": "r²SCAN+rVV10", "starting_structure": "a calculated one from the Alexandria database"}, "ground_state": {"method": "r²SCAN+rVV10", "program": "dft", "energy_above_hull_meV_per_atom": 4, "magnetic_order": "none"}, "notes_on_the_results": {"notes": ["Every transition is moved up by 0.83 eV, which makes the least direct gap 1.48 eV, as in HSE06. The band gap in HSE06 is 1.34 eV, and without phonons nothing is absorbed between the two.", "The transition across r²SCAN+rVV10's least direct gap, at the zone-boundary point k = (0, 0, 0.5), is forbidden or nearly so: its Kane energy 2|p|²/m is under 0.01 eV. The first transition at that point whose mean Kane energy is 1 eV or more lies 2.39 eV higher.", "Direct absorption that is under 1 per μm, but can still matter in a thick piece, begins at the least direct gap of 1.48 eV.", "The polarisations' onsets lie close together: their spread, from where one reaches 1 per μm to where all do, is 0.07 eV.", "Up to 8 eV, the mean ε₂, smoothed by 0.1 eV, has peaks of 5.4 at 2.3 eV and 18 at 4.9 eV.", "Light of 589 nm lies above the direct gap, so the index there is the real part of a complex one, which we haven't tested and which can change fast with the wavelength. The mean index doesn't rise from 656 nm to 486, where it is 3.57 and 3.19, so it has no Abbe number.", "Sunlight (AM1.5G) offers 34.9 mA/cm² above the band gap of 1.34 eV, of which a film 500 nm thick on a mirror, with no reflection at its front, absorbs 20.0 by direct transitions. With only the radiative loss of a perfect absorber with that gap, a film's efficiency would be 19.0%. That is as uncertain as the absorption near the edge.", "The shift exceeds the gap that it corrects, so the strength of the absorption near the edge is uncertain. If p, d or f levels of Pb form a band edge, spin–orbit coupling mixes them, which can brighten a weak or forbidden transition, though not one that parity forbids. r²SCAN+rVV10 misplaces the f levels of Ce, so the transitions from or to them are unreliable.", "Spin–orbit coupling, which is left out, narrows the least direct gap by 0.17 eV, and may move the onsets by as much.", "The remaining notes are on the crystal's structure and ground state.", "Spin–orbit coupling narrows the gap in r²SCAN+rVV10 little, if at all. In our tests on such compounds of Pb, Bi or Po, that gap was typically 20 to 30% narrower than HSE06's, which may itself be too wide.", "Its Ce comes out tetravalent, with no moment, which is doubtful in a compound without N, O, F or Cl: in our tests Ce was trivalent in all 30 such compounds that had a gap and a measured structure, though most of their formulas ask for that. So the real crystal, if it exists, may have moments on Ce, and then a narrower gap or none, whatever the method's usual error."]}, "run_times": {"this_property": ["HSE06 single point with band energies (12 atoms, 60 k-points, bands at 6 k-points): 6.8 min on 16 vCPUs (Intel Xeon).", "r²SCAN+rVV10 single point with independent-particle optics (12 atoms, 96 k-points, 48-point k-mesh for the optics, 155 bands, k·p interpolation between the k-points): 47 s on 16 vCPUs (Intel Xeon).", "r²SCAN+rVV10 single point with independent-particle optics (12 atoms, 96 k-points, 1 k-point for the optics, 31 empty bands): 51 s on 16 vCPUs (Intel Xeon).", "Together these used 2.2 vCPU-hours."]}}